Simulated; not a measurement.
{"formula": "Ta6S", "space_group": "P-1", "property": "Bader charges", "method": {"name": "r²SCAN, with Bader's analysis of the density", "program": "our DFT code", "known_error": "In our tests on over 100 crystals, our DFT code's and VASP's mean charges of an element differed by 0.01 e in the median, and by about 0.3 e at most, in perchlorates, where our DFT code's match a calculation with all the electrons."}, "notes": ["Sites are numbered by element in the order of the structure's list, and are given only where an element's atoms differ by 0.05 e or more.", "A Bader charge is not an oxidation state: in a salt it's usually smaller, and in an alloy it also counts how the atoms share the space.", "Our own script averages the atoms' charges, and gives any maximum of the density on a bond between two like atoms of a non-metal or metalloid to those atoms.", "Electrons between the atoms, as in an electride, count as an atom's unless the density has a maximum there.", "The values leave out spin–orbit coupling."], "values": {"mean_charges_e": {"Ta": 0.27, "S": -1.65}, "charges_of_unlike_sites_e": {"Ta1": -0.03, "Ta2": -0.08, "Ta3": 0.19, "Ta4": 0.43, "Ta5": 0.24, "Ta6": 0.43, "Ta7": 0.41}, "mean_basin_volumes_Å3": {"Ta": 17.6, "S": 16.5}}, "structure": {"cell": {"a": 5.246, "b": 7.547, "c": 7.548, "alpha": 113.9, "beta": 98.35, "gamma": 109.03}, "sites": [["Ta", "1a", 0, 0, 0], ["Ta", "1d", 0.5, 0, 0], ["Ta", "2i", 0.0022, 0.3707, 0.2949], ["Ta", "2i", 0.1498, 0.721, 0.1501], ["Ta", "2i", 0.2284, 0.0641, 0.6911], ["Ta", "2i", 0.441, 0.2262, 0.4092], ["Ta", "2i", 0.4719, 0.4248, 0.1362], ["S", "2i", 0.0734, 0.3001, 0.585]], "relaxed_in": "r²SCAN", "starting_structure": "a measured one from the Crystallography Open Database"}, "ground_state": {"method": "r²SCAN", "program": "our DFT code", "energy_above_hull_meV_per_atom": 0, "magnetic_order": "none"}, "run_times": {"this_property": ["Our DFT code, r²SCAN single point with Bader charges (14 atoms, 384 k-points): 61 s on 16 vCPUs (Intel Xeon)."]}}